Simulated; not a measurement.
{"formula": "CsRbNpO4", "space_group": "I4mm", "property": "band gap", "method": {"name": "HSE06, without phonons or spin–orbit coupling", "program": "dft", "known_error": "We have no test on such magnets, and in our tests on four magnetic dioxides of actinides HSE06 missed the measured gap by 0.3 eV on average."}, "notes": ["Whether the gap is direct is judged in the zone of the magnetic cell, which is twice as large as the crystal's primitive cell and folds its bands.", "Spin–orbit coupling, which is left out, splits a partly filled f shell, and may change this gap markedly.", "The remaining notes are on the crystal's structure and ground state.", "A partly filled 5f shell has several states in r²SCAN, and a calculation can end in one that is up to 0.1 eV per atom above the lowest, with another gap and another ranking of the magnetic orders.", "The ground state's moments on neptunium are the spins alone, without the orbital moments that spin–orbit coupling brings. The real moments on neptunium, and their order, may be quite different, or they may vanish.", "r²SCAN puts the filled 5f levels of neptunium too high and the empty ones too low, so the real gap may be much wider than r²SCAN's, as it was by 1.5 to 2 eV in our tests of three dioxides.", "r²SCAN can choose the wrong magnetic order, or give one to a crystal that really has none."], "values": {"band_gap_eV": 3.39, "gap_type": "direct", "least_direct_gap_eV": 3.39, "band_gap_with_spin_orbit_eV": null}, "structure": {"cell": {"a": 4.354, "c": 14.531}, "sites": [["Cs", "2a", 0, 0, 0], ["Rb", "2a", 0, 0, 0.3046], ["Np", "2a", 0, 0, 0.6596], ["O", "2a", 0, 0, 0.5287], ["O", "2a", 0, 0, 0.7905], ["O", "4b", 0, 0.5, 0.1606]], "relaxed_in": "r²SCAN", "starting_structure": "a calculated one from the Alexandria database"}, "ground_state": {"method": "r²SCAN", "program": "dft", "energy_above_hull_meV_per_atom": 5, "band_gap_eV": 1.66, "band_gap_with_spin_orbit_eV": 1.13, "magnetic_order": "antiferromagnetic"}, "notes_on_the_results": {"notes": ["HSE06 with spin–orbit coupling isn't set up here for magnets. The change that the coupling makes in r²SCAN would leave a gap of 2.86 eV, but what it does to this partly filled shell there needn't hold in HSE06."]}, "run_times": {"this_property": ["HSE06 single point with band energies, 2 runs (14 atoms, 36 k-points, bands at 3 k-points, spin-polarised): 5.3 to 5.8 min each on 16 vCPUs (Intel Xeon).", "PBEsol+U single point, 2 runs (14 atoms, 15 k-points, spin-polarised): 22 to 34 s each on 4 vCPUs (Intel Xeon).", "PBEsol+U search for the lowest filling of the orbitals (14 atoms, 15 k-points, spin-polarised, light settings): 24 s on 4 vCPUs (Intel Xeon).", "Together these used 3.1 vCPU-hours."]}}